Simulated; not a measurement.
{"formula": "LaRhC2", "space_group": "P4_1", "property": "Seebeck coefficient against doping and temperature", "of": {"carriers": "holes"}, "method": {"name": "Boltzmann equation at a constant relaxation time, on HSE06's bands with spin–orbit coupling, as our own script fitted them to its levels and r²SCAN's", "program": "The DFT code and BoltzTraP2 26.3.1", "known_error": "In our tests on five undoped semimetals at 300 K, it had the wrong sign in two, and missed the measured coefficients by 8 to 79 μV/K, while it gave another, Fe₂VAl, a false gap of about 1 eV. In later tests with the DFT code on ScAs and WSi₂, whose bands overlap by over 1 eV, it had the right signs, and missed their small coefficients by up to 7 μV/K. In our tests on 16 doped crystals with gaps under 1 eV in r²SCAN, it missed 66 measured coefficients by 20 μV/K in the median, and nine in ten by under 70."}, "notes": ["BoltzTraP2 interpolated the bands from 384 k-points that symmetry leaves distinct, and misses further points near the edges by about 2 meV.", "The undoped values hang on the gap, and the coefficient above all on the assumption that electrons and holes have the same relaxation time.", "Each mass is that of one parabolic band with as many holes and the same conductivity or Seebeck coefficient. Those are of the holes alone, and count the undoped crystal's own among them.", "While one sign of carrier conducts, the coefficient depends on how the relaxation time changes with energy, and not on its length. The second set of values has scattering in proportion to the density of states, which in doped crystals missed measurements by more, nearly always falling short, and sometimes had the wrong sign.", "The highest power factor is sought among the dopings of 10¹⁷ to 10²¹ per cm³ that give the coefficient the carriers' own sign, and leave the Fermi level within 0.5 eV of the gap.", "Doping only moves the Fermi level in the static crystal's bands, which is crude at 10²¹ per cm³. Phonon drag and polarons are left out, and whether the crystal can be so doped or so heated isn't calculated."], "caution": "Some of these results are doubtful; see the notes after them.", "structure": {"cell": {"a": 3.981, "c": 15.32}, "sites": [["La", "4a", 0.1509, 0.1501, 0], ["Rh", "4a", 0.34, 0.3512, 0.5938], ["C", "4a", 0.1561, 0.6554, 0.1373], ["C", "4a", 0.3317, 0.3521, 0.4589]], "relaxed_in": "r²SCAN", "starting_structure": "a calculated one from the Materials Project"}, "values": {"net_doping_per_cm3": [1e+18, 1e+19, 1e+20, 1e+21], "seebeck_coefficient_microvolt_per_K": {"300 K": [202, 363, 188, 35], "600 K": [63, 108, 220, 69], "900 K": [44, 55, 140, 95]}, "seebeck_coefficient_with_scattering_by_density_of_states_microvolt_per_K": {"300 K": [131, 323, 164, 27], "600 K": [43, 84, 199, 53], "900 K": [59, 68, 134, 73]}, "seebeck_coefficient_by_axis_microvolt_per_K": {"a": {"300 K": [267, 368, 189, 35], "600 K": [108, 149, 227, 69], "900 K": [71, 82, 158, 95]}, "c": {"300 K": [-371, 173, 146, 42], "600 K": [-274, -267, -26, 88], "900 K": [-213, -211, -170, 131]}}, "conductivity_over_relaxation_time_1e18_per_ohm_m_s": {"300 K": [0.12, 0.42, 4.0, 36], "600 K": [1.7, 1.8, 4.2, 34], "900 K": [5.1, 5.2, 6.4, 33]}, "conductivity_over_relaxation_time_by_axis_1e18_per_ohm_m_s": {"a": {"300 K": [0.16, 0.61, 5.9, 54], "600 K": [2.3, 2.4, 6.2, 51], "900 K": [7.0, 7.1, 9.1, 48]}, "c": {"300 K": [0.035, 0.036, 0.25, 1.5], "600 K": [0.6, 0.52, 0.33, 1.6], "900 K": [1.5, 1.4, 1.0, 1.8]}}, "undoped_seebeck_coefficient_microvolt_per_K": {"300 K": 68, "600 K": 58, "900 K": 43}, "undoped_seebeck_coefficient_with_scattering_by_density_of_states_microvolt_per_K": {"300 K": 2, "600 K": 39, "900 K": 58}, "undoped_seebeck_coefficient_by_axis_microvolt_per_K": {"a": {"300 K": 148, "600 K": 103, "900 K": 70}, "c": {"300 K": -421, "600 K": -275, "900 K": -213}}, "undoped_conductivity_over_relaxation_time_1e18_per_ohm_m_s": {"300 K": 0.11, "600 K": 1.7, "900 K": 5.1}, "undoped_conductivity_over_relaxation_time_by_axis_1e18_per_ohm_m_s": {"a": {"300 K": 0.14, "600 K": 2.3, "900 K": 7.0}, "c": {"300 K": 0.045, "600 K": 0.61, "900 K": 1.5}}, "undoped_carriers_of_each_sign_per_cm3": {"300 K": 1.4e+18, "600 K": 2.5e+19, "900 K": 8.2e+19}, "fermi_level_below_the_valence_band_top_eV": {"300 K": [-0.09, -0.05, 0.02, 0.2], "600 K": [-0.1, -0.09, -0.02, 0.2], "900 K": [-0.1, -0.09, -0.05, 0.19]}, "conductivity_mass_in_electron_masses": {"300 K": [0.7, 0.7, 0.7, 0.78], "600 K": [0.73, 0.73, 0.73, 0.82], "900 K": [0.77, 0.77, 0.78, 0.87]}, "seebeck_mass_in_electron_masses": {"300 K": [1.9, 1.9, 1.9, 1.2], "600 K": [1.6, 1.6, 1.6, 1.2], "900 K": [1.4, 1.4, 1.4, 1.2]}, "highest_power_factor_over_relaxation_time_1e10_W_per_m_K2_s": {"300 K": 15, "600 K": 28, "900 K": 36}, "doping_at_that_power_factor_per_cm3": {"300 K": 1e+20, "600 K": 3e+20, "900 K": 5e+20}, "seebeck_coefficient_at_that_power_factor_microvolt_per_K": {"300 K": 158, "600 K": 156, "900 K": 139}, "gap_of_these_bands_eV": 0.19}, "ground_state": {"method": "r²SCAN", "program": "dft", "energy_above_hull_meV_per_atom": 0, "magnetic_order": "none"}, "notes_on_the_results": {"notes": ["The bands are r²SCAN's, corrected by a fit to HSE06's own levels at 36 k-points. Near the edges the fit misses a point that is left out of it by about 3 meV, on average.", "The bands have a gap of 0.19 eV, against next to no gap or overlap in r²SCAN with spin–orbit coupling. HSE06 was made self-consistent on a thin k-mesh, which can widen a narrow gap by about 0.05 eV. HSE06 places f bands only roughly, so these results would be unreliable if the narrow f bands of La lay near a band edge, which this calculation doesn't tell.", "Within 0.3 eV of their top, the valence bands have maxima at X (2 valleys) and at R (2 valleys, with one spin, 0.03 eV lower). Valleys with a barrier of under 15 meV between them count as one. Where the coupling parts the spins, a valley that is named for a point may lie beside it.", "If the real crystal has a gap, even HSE06 may leave it too narrow or closed, since the structure was relaxed without one, which can move the bonds that set it.", "The undoped crystal's own electrons and holes change the coefficient by 10 μV/K or more up to 10¹⁹ per cm³ at 300 K, up to 10²⁰ at 600 K and up to 10²⁰ at 900 K, and the second set's often at heavier doping and lower temperature too. Those values hang on the gap, and on giving electrons and holes the same relaxation time.", "The values without an axis are for grains of all orientations side by side. It can conduct under 5% as well along c as it does at best, so the coefficient there is of little use, and a few carriers of the other sign can set it.", "The remaining notes are on the crystal's structure and ground state.", "The ground state's bands, in r²SCAN, touch or overlap only slightly, and that functional can close a real gap."]}, "run_times": {"this_property": ["r²SCAN+SOC single point with band energies, 9 runs (16 atoms, 256 k-points): from 56 s (bands at 4 k-points) to 2.1 min (bands at 77 k-points) on 16 vCPUs (AMD EPYC), summing to 13 min.", "Gaussian-process model of a hybrid's correction to the bands, 3 runs: 3 s each on 4 vCPUs (AMD EPYC), summing to 9 s.", "HSE06+SOC single point with band energies, 2 runs (16 atoms, 18 k-points, light settings): 4.9 min (bands at 12 k-points) and 8.0 min (bands at 18 k-points) on 16 vCPUs (AMD EPYC).", "BoltzTraP2, band interpolation and Boltzmann transport (16 atoms, 18 bands, 384 irreducible k-points): 7 s on 4 vCPUs (AMD EPYC).", "BoltzTraP2, band interpolation and search for valleys (16 atoms, 18 bands, 384 irreducible k-points): 5 s on 4 vCPUs (AMD EPYC).", "Together these used 7.1 vCPU-hours."]}}